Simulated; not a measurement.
{"formula": "Ca2Sb2O7", "space_group": "Fd-3m", "property": "phonon spectrum", "method": {"name": "harmonic phonons by finite displacements in r²SCAN", "program": "The DFT code for the forces and phonopy 4.13 for the interpolation, with our own scripts for the force constants and sums", "known_error": "In our tests of r²SCAN on insulators without moments, the highest optical frequency at Γ, without any longitudinal shift, was typically 1.3% from the measured one (91 crystals) and the entropy at 298 K 1.2% (62), with nine in ten within about 6 and 4%, but one soft polar mode was 30% too low."}, "notes": ["The force constants are from frozen waves at 3 distinct wavevectors, on a superlattice that is at least 14 Å across.", "The LO–TO splitting is from Born charges and ε∞ found by perturbation theory with r²SCAN.", "The sums over the modes are given whether or not the crystal survives to each temperature, and leave out anharmonicity and thermal expansion.", "An instability between the calculated wavevectors could be missed, as could a weak one to a uniform strain.", "The Debye temperature is that of a Debye spectrum with the same mean frequency, and can lie far from the usual one, which rests on the sound waves.", "The dispersion's lines are in the reciprocal axes of the conventional cell, and run from Γ up to the wave that doubles the primitive cell. A point with * is interpolated, which is least sure for the lowest branches, and can make a real mode imaginary. At ζ = 0 the longitudinal modes have their shift for that direction.", "The values leave out spin–orbit coupling."], "caution": "The crystal's structure or ground state is in some doubt; see the notes after the results.", "structure": {"origin_choice": 2, "cell": {"a": 10.344}, "sites": [["Ca", "16c", 0, 0, 0], ["Sb", "16d", 0.5, 0.5, 0.5], ["O", "8a", 0.125, 0.125, 0.125], ["O", "48f", 0.4271, 0.125, 0.125]], "relaxed_in": "r²SCAN", "starting_structure": "a calculated one from the Materials Project"}, "values": {"has_imaginary_modes": false, "highest_frequency_cm-1": 830, "optical_frequencies_at_gamma_cm-1": [140, 140, 140, 142, 142, 142, 148, 148, 168, 168, 168, 207, 207, 207, 230, 230, 236, 236, 236, 239, 239, 239, 278, 278, 278, 309, 309, 309, 341, 361, 361, 361, 375, 375, 375, 375, 375, 376, 398, 398, 398, 450, 450, 450, 474, 474, 486, 486, 486, 489, 506, 595, 595, 595, 684, 684, 684, 744, 744, 744, 810, 810, 810], "frequencies_at_zone_boundary_cm-1": {"L": [93, 93, 116, 116, 142, 153, 158, 158, 169, 169, 170, 185, 185, 191, 191, 191, 209, 209, 232, 234, 234, 236, 236, 237, 243, 284, 291, 291, 305, 310, 310, 316, 327, 336, 336, 354, 372, 372, 393, 393, 406, 419, 426, 426, 428, 428, 443, 443, 491, 492, 501, 501, 504, 531, 595, 645, 645, 668, 668, 717, 717, 744, 765, 819, 819, 830], "X": [103, 103, 137, 137, 144, 144, 145, 145, 183, 183, 190, 190, 198, 198, 201, 201, 203, 203, 206, 206, 228, 228, 254, 254, 268, 268, 291, 291, 299, 299, 301, 301, 326, 326, 344, 344, 376, 376, 400, 400, 405, 405, 424, 424, 432, 432, 436, 436, 488, 488, 496, 496, 534, 534, 622, 622, 648, 648, 688, 688, 728, 728, 801, 801, 827, 827]}, "dispersion_cm-1": {"(ζ, 0, 0)": {"ζ = 0": [0, 0, 0, 140, 140, 141, 142, 142, 142, 148, 148, 168, 168, 168, 207, 207, 210, 230, 230, 236, 236, 236, 239, 239, 278, 278, 278, 280, 309, 309, 309, 341, 361, 361, 363, 375, 375, 375, 375, 376, 398, 398, 398, 419, 450, 450, 474, 474, 486, 486, 486, 489, 506, 515, 595, 595, 595, 684, 684, 744, 744, 744, 780, 810, 810, 810], "ζ = 1/2*": [69, 69, 115, 140, 140, 143, 145, 153, 153, 160, 163, 163, 167, 181, 201, 201, 223, 224, 224, 224, 228, 236, 236, 245, 267, 279, 290, 290, 301, 315, 315, 320, 324, 340, 354, 354, 375, 375, 391, 400, 400, 402, 404, 423, 438, 438, 452, 457, 489, 489, 490, 502, 516, 525, 604, 604, 629, 673, 673, 730, 735, 735, 788, 809, 819, 819], "ζ = 1": [103, 103, 137, 137, 144, 144, 145, 145, 183, 183, 190, 190, 198, 198, 201, 201, 203, 203, 206, 206, 228, 228, 254, 254, 268, 268, 291, 291, 299, 299, 301, 301, 326, 326, 344, 344, 376, 376, 400, 400, 405, 405, 424, 424, 432, 432, 436, 436, 488, 488, 496, 496, 534, 534, 622, 622, 648, 648, 688, 688, 728, 728, 801, 801, 827, 827]}, "(ζ, ζ, 0)": {"ζ = 0": [0, 0, 0, 140, 140, 141, 142, 142, 142, 148, 148, 168, 168, 168, 207, 207, 210, 230, 230, 236, 236, 236, 239, 239, 278, 278, 278, 280, 309, 309, 309, 341, 361, 361, 363, 375, 375, 375, 375, 376, 398, 398, 398, 419, 450, 450, 474, 474, 486, 486, 486, 489, 506, 515, 595, 595, 595, 684, 684, 744, 744, 744, 780, 810, 810, 810], "ζ = 1/2*": [88, 100, 129, 133, 139, 147, 152, 158, 162, 164, 166, 174, 179, 190, 197, 198, 208, 219, 220, 227, 232, 234, 238, 247, 265, 276, 285, 297, 300, 305, 312, 321, 322, 324, 346, 351, 372, 379, 395, 395, 406, 407, 419, 425, 436, 439, 441, 446, 481, 492, 501, 501, 515, 530, 609, 614, 645, 673, 685, 699, 721, 737, 782, 814, 819, 828], "ζ = 1": [103, 103, 137, 137, 144, 144, 145, 145, 183, 183, 190, 190, 198, 198, 201, 201, 203, 203, 206, 206, 228, 228, 254, 254, 268, 268, 291, 291, 299, 299, 301, 301, 326, 326, 344, 344, 376, 376, 400, 400, 405, 405, 424, 424, 432, 432, 436, 436, 488, 488, 496, 496, 534, 534, 622, 622, 648, 648, 688, 688, 728, 728, 801, 801, 827, 827]}, "(ζ, ζ, ζ)": {"ζ = 0": [0, 0, 0, 140, 140, 141, 142, 142, 142, 148, 148, 168, 168, 168, 207, 207, 210, 230, 230, 236, 236, 236, 239, 239, 278, 278, 278, 280, 309, 309, 309, 341, 361, 361, 363, 375, 375, 375, 375, 376, 398, 398, 398, 419, 450, 450, 474, 474, 486, 486, 486, 489, 506, 515, 595, 595, 595, 684, 684, 744, 744, 744, 780, 810, 810, 810], "ζ = 1/4*": [57, 57, 105, 134, 134, 141, 151, 151, 158, 158, 160, 166, 169, 169, 202, 202, 219, 225, 225, 232, 232, 237, 239, 239, 270, 281, 283, 283, 307, 311, 311, 329, 342, 342, 349, 360, 370, 370, 395, 395, 403, 404, 404, 419, 443, 443, 456, 456, 489, 492, 497, 497, 504, 524, 595, 614, 614, 681, 681, 731, 731, 744, 771, 815, 815, 822], "ζ = 1/2": [93, 93, 116, 116, 142, 153, 158, 158, 169, 169, 170, 185, 185, 191, 191, 191, 209, 209, 232, 234, 234, 236, 236, 237, 243, 284, 291, 291, 305, 310, 310, 316, 327, 336, 336, 354, 372, 372, 393, 393, 406, 419, 426, 426, 428, 428, 443, 443, 491, 492, 501, 501, 504, 531, 595, 645, 645, 668, 668, 717, 717, 744, 765, 819, 819, 830]}}, "density_of_states": {"bin_width_cm-1": 50, "percent_of_modes": [0, 2, 8, 14, 12, 8, 10, 7, 12, 6, 4, 0, 4, 3, 4, 2, 5]}, "mean_frequency_cm-1": 373, "mean_frequency_by_element_cm-1": {"Ca": 214, "Sb": 249, "O": 453}, "debye_temperature_of_the_mean_frequency_K": 715, "widest_gap_cm-1": 61, "branch_groups": [{"branches": 48, "range_cm-1": [0, 474], "kinetic_energy_percent": {"O": 52, "Ca": 25, "Sb": 23}}, {"branches": 6, "range_cm-1": [481, 534], "kinetic_energy_percent": {"O": 88}}, {"branches": 8, "range_cm-1": [595, 744], "kinetic_energy_percent": {"O": 97}}, {"branches": 4, "range_cm-1": [765, 830], "kinetic_energy_percent": {"O": 95}}], "zero_point_energy_meV_per_atom": 69.3, "vibrational_free_energy_meV_per_atom": {"50 K": 69, "100 K": 68, "200 K": 61, "298 K": 46, "600 K": -34, "1000 K": -196}, "vibrational_entropy_J_per_K_mol_atoms": {"50 K": 0.6, "100 K": 3.5, "200 K": 11.0, "298 K": 17.7, "600 K": 32.5, "1000 K": 44.6}, "isochoric_heat_capacity_J_per_K_mol_atoms": {"50 K": 1.8, "100 K": 7.0, "200 K": 14.8, "298 K": 18.8, "600 K": 23.0, "1000 K": 24.2}, "isochoric_specific_heat_at_298_K_J_per_g_K": 0.475, "mean_on_site_force_constant_N_per_m": {"Ca": 127, "Sb": 593, "O": 228}, "rms_displacement_along_one_axis_at_298_K_Å": {"Ca": 0.078, "Sb": 0.049, "O": 0.074}, "rms_displacement_along_one_axis_at_0_K_Å": {"Ca": 0.047, "Sb": 0.027, "O": 0.054}}, "ground_state": {"method": "r²SCAN", "program": "dft", "energy_above_hull_meV_per_atom": 27, "magnetic_order": "none"}, "notes_on_the_results": {"notes": ["The optical frequencies at Γ are without the shift of the longitudinal modes, which takes none above the highest.", "The zone's boundary is listed only where a wave doubles the cell. The softest mode there has 73% of its kinetic energy on Sb and 19% on O, and moves the atoms mostly across the wavevector.", "The remaining notes are on the crystal's structure and ground state.", "The crystal lies 27 meV per atom above another structure of this formula, one from the Materials Project in space group Imma.", "At its size, the gap in r²SCAN is typically 20 to 40% too narrow, by our tests, and can be under half the real one."]}, "run_times": {"this_property": ["r²SCAN single point (22 atoms, 6×6×6 k-mesh): 17 s on 4 vCPUs (AMD EPYC).", "r²SCAN single point, 19 runs: from 31 s (22 atoms, 6×6×6 k-mesh) to 1.9 min (44 atoms, 108 k-points) on 16 vCPUs, summing to 21 min.", "r²SCAN DFPT permittivity and Born charges with their ground state (22 atoms, 5×5×5 k-mesh, 7×7×7 k-mesh for the density and further k-points of its own for the field's response): 90 s on 16 vCPUs (AMD EPYC).", "phonopy, phonon spectrum and thermal properties from given force constants (22 atoms): 6 s on 4 vCPUs (Intel Xeon).", "phonopy, phonon density of states from given force constants (22 atoms): 2 s on 4 vCPUs (Intel Xeon).", "phonopy, phonon dispersion from given force constants (22 atoms): 2 s on 4 vCPUs (Intel Xeon).", "Together these used 5.9 vCPU-hours."]}}